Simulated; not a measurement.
{"formula": "LuCoIr2B2", "space_group": "Cmmm", "property": "Mössbauer parameters", "of": {"nucleus": "193Ir"}, "method": {"name": "r²SCAN", "program": "dft", "known_error": "These runs use's own PAW data, which differ from the ground state's."}, "notes": ["Spin–orbit coupling is left out, which can move the gradients at and beside Lu and Ir. In our tests it moved some heavy elements' by next to nothing, and Bi's in Bi₂Se₃ by over half."], "structure": {"cell": {"a": 5.409, "b": 8.917, "c": 3.029}, "sites": [["Lu", "2a", 0, 0, 0], ["Co", "2c", 0.5, 0, 0.5], ["Ir", "4f", 0.25, 0.25, 0.5], ["B", "4i", 0, 0.3494, 0]], "relaxed_in": "r²SCAN", "starting_structure": "a calculated one, made by putting other elements into a structure from the Materials Project or the Crystallography Open Database and relaxing it with the learned potential PET-OMat"}, "values": {"sites": {"Ir": {"isomer_shift_mm_per_s": 0.2, "quadrupole_splitting_mm_per_s": 3.42, "Vzz_1e21_V_per_m2": 21.3, "asymmetry": 0.51, "Vzz_axis": "along c"}}}, "ground_state": {"method": "r²SCAN", "program": "dft", "energy_above_hull_meV_per_atom": 0, "magnetic_order": "none"}, "notes_on_the_results": {"notes": ["The parameters are for atoms at rest. Velocities are for the γ ray of 73 keV. The splitting has the sign of eQVzz, for the ground level's tabulated quadrupole moment Q of +751 mb (Stone, IAEA, INDC(NDS)-0833, 2021).", "By Löwdin's projections in the DFT code, Ir's d orbitals hold 7.84 electrons, and dxy + dx²−y² − (dxz + dyz)/2 − dz² is +0.11, with z along the axis of Vzz. These counts move charge from anions to cations, so they compare only between sites with like neighbours, and to about 0.03 electron. A positive imbalance makes Vzz more positive, but uneven p orbitals, which aren't counted, often outweigh it.", "The isomer shift is against Ir metal, from the density at the nucleus by a straight line that is fitted to the measured shifts of 7 sites. So few sites make the known error itself unsure, and five of them are complex ions, which we calculated in salts of our own choice."]}, "run_times": {"this_property": ["r²SCAN single point with electric field gradients (6 atoms, 5,130 k-points): 57 s on 4 vCPUs (Intel Xeon).", "r²SCAN single point with electric field gradients on a coarser k-mesh as a check (6 atoms, 2,496 k-points): 46 s on 4 vCPUs (Intel Xeon).", "r²SCAN single point (6 atoms, 1,152 k-points): 47 s on 4 vCPUs (Intel Xeon).", "Together these used 10 vCPU-minutes."]}}